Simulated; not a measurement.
{"formula": "MgPd2In", "space_group": "P4/mmm", "property": "Bader charges", "method": {"name": "r²SCAN, with Bader's analysis of the density", "program": "our DFT code", "known_error": "In our tests on over 100 crystals, our DFT code's and VASP's mean charges of an element differed by 0.01 e in the median, and by about 0.3 e at most, in perchlorates, where our DFT code's match a calculation with all the electrons."}, "notes": ["A Bader charge is not an oxidation state: in a salt it's usually smaller, and in an alloy it also counts how the atoms share the space.", "Our own script averages the atoms' charges, and gives any maximum of the density on a bond between two like atoms of a non-metal or metalloid to those atoms.", "Electrons between the atoms, as in an electride, count as an atom's unless the density has a maximum there."], "structure": {"cell": {"a": 4.503, "c": 3.277}, "sites": [["Mg", "1a", 0, 0, 0], ["Pd", "2e", 0, 0.5, 0.5], ["In", "1c", 0.5, 0.5, 0]], "relaxed_in": "r²SCAN", "starting_structure": "a calculated one from the Open Quantum Materials Database"}, "values": {"mean_charges_e": {"Mg": 1.6, "Pd": -1.04, "In": 0.47}, "mean_basin_volumes_Å3": {"Mg": 5.6, "Pd": 21.9, "In": 16.9}}, "ground_state": {"method": "r²SCAN", "program": "our DFT code", "energy_above_hull_meV_per_atom": 12, "magnetic_order": "none"}, "notes_on_the_results": {"notes": ["The remaining notes are on the crystal's structure and ground state.", "The crystal lies 12 meV per atom above another structure of this formula, one from the Materials Project in space group Fm-3m."]}, "run_times": {"this_property": ["Our DFT code, r²SCAN single point with Bader charges (4 atoms, 3,146 k-points): 39 s on 4 vCPUs (Intel Xeon)."]}}